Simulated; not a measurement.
{"formula": "Rb3CrF7", "space_group": "P4/mbm", "property": "infrared spectrum", "method": {"name": "r²SCAN+U (U = 1 eV on Cr), from the harmonic vibrations at Γ and the Born charges, with those charges from Berry phases, and with the electronic permittivity in HSE06", "program": "dft", "known_error": "In our tests of r²SCAN on 200 measured infrared and Raman lines of 41 crystals, half of the frequencies were within 1.6% and nine in ten within 7%, soft ones worst, but no intensity was compared with a measurement; none of those tests was on a magnet."}, "notes": ["In our tests HSE06's electronic permittivity was 5% below the measured one in MnO, and 7 to 25% below PBEsol+U's in four oxides.", "By symmetry, the optical modes are 4A1g + 3B1g + 4B2g + 5Eg, seen in Raman spectra alone; 6A2u + 12Eu, seen in infrared spectra alone; and 3A1u + 3A2g + 5B1u + B2u, seen in neither.", "Only a few kinds of bond are examined in naming a mode's motion, so it may also stretch others.", "The lines are at their harmonic, transverse frequencies. Stability away from Γ wasn't calculated. Intensities are areas, averaged over directions and for a mole of the formula as it's written. A relative one has the largest as 100, and is null where symmetry forbids the line. Brackets give the direction of the field that is absorbed. Only the main shares of the kinetic energy are given.", "The remaining notes are on the crystal's structure and ground state.", "In our tests on five chlorides and bromides, the gap in r²SCAN with a U was up to 1.5 eV too narrow. We have tested no fluoride, whose gap may be several eV too narrow.", "r²SCAN+U can choose the wrong magnetic order, or give one to a crystal that really has none."], "caution": "The crystal's structure or ground state is in some doubt; see the notes after the results.", "structure": {"cell": {"a": 8.054, "c": 5.835}, "sites": [["Rb", "2a", 0, 0, 0], ["Rb", "4h", 0.1909, 0.6909, 0.5], ["Cr", "2d", 0, 0.5, 0], ["F", "2b", 0, 0, 0.5], ["F", "4g", 0.1632, 0.6632, 0], ["F", "8k", 0.3891, 0.8891, 0.2222]], "relaxed_in": "r²SCAN+U (U = 1 eV on Cr)", "starting_structure": "a measured one from the Crystallography Open Database"}, "values": {"infrared_active_lines": 18, "strongest_line_cm-1": 589, "its_intensity_km_per_mol": 1118, "total_intensity_km_per_mol": 2575, "highest_polar_longitudinal_frequency_cm-1": 685, "lines": [{"frequency_cm-1": 44, "symmetry": "B1g", "relative_intensity": null, "raman_active": true, "kinetic_energy": "Rb 75%, F 25%"}, {"frequency_cm-1": 47, "symmetry": "Eu (⊥ c)", "relative_intensity": 3, "raman_active": false, "kinetic_energy": "Rb 78%, F 16%"}, {"frequency_cm-1": 51, "symmetry": "A2g", "relative_intensity": null, "raman_active": false, "kinetic_energy": "F 94%", "motion": "turns CrF₆ groups"}, {"frequency_cm-1": 57, "symmetry": "Eu (⊥ c)", "relative_intensity": 2, "raman_active": false, "kinetic_energy": "Rb 91%"}, {"frequency_cm-1": 62, "symmetry": "A1u", "relative_intensity": null, "raman_active": false, "kinetic_energy": "Rb 97%"}, {"frequency_cm-1": 69, "symmetry": "A2u (∥ c)", "relative_intensity": 2, "raman_active": false, "kinetic_energy": "Rb 82%"}, {"frequency_cm-1": 71, "symmetry": "B1g", "relative_intensity": null, "raman_active": true, "kinetic_energy": "F 75%, Rb 25%", "motion": "turns CrF₆ groups"}, {"frequency_cm-1": 73, "symmetry": "Eu (⊥ c)", "relative_intensity": 1, "raman_active": false, "kinetic_energy": "Rb 89%"}, {"frequency_cm-1": 75, "symmetry": "Eg", "relative_intensity": null, "raman_active": true, "kinetic_energy": "F 91%", "motion": "turns CrF₆ groups"}, {"frequency_cm-1": 77, "symmetry": "B1u", "relative_intensity": null, "raman_active": false, "kinetic_energy": "Rb 60%, F 29%"}, {"frequency_cm-1": 90, "symmetry": "Eg", "relative_intensity": null, "raman_active": true, "kinetic_energy": "Rb 54%, F 46%"}, {"frequency_cm-1": 91, "symmetry": "Eu (⊥ c)", "relative_intensity": 0, "raman_active": false, "kinetic_energy": "F 56%, Cr 26%, Rb 19%", "motion": "shifts CrF₆ groups"}, {"frequency_cm-1": 93, "symmetry": "A1g", "relative_intensity": null, "raman_active": true, "kinetic_energy": "Rb 100%"}, {"frequency_cm-1": 95, "symmetry": "A2g", "relative_intensity": null, "raman_active": false, "kinetic_energy": "Rb 93%"}, {"frequency_cm-1": 106, "symmetry": "Eg", "relative_intensity": null, "raman_active": true, "kinetic_energy": "F 63%, Rb 37%", "motion": "turns CrF₆ groups"}, {"frequency_cm-1": 111, "symmetry": "B1u", "relative_intensity": null, "raman_active": false, "kinetic_energy": "F 44%, Rb 40%, Cr 17%", "motion": "shifts CrF₆ groups"}, {"frequency_cm-1": 116, "symmetry": "Eu (⊥ c)", "relative_intensity": 5, "raman_active": false, "kinetic_energy": "Rb 54%, F 35%"}, {"frequency_cm-1": 117, "symmetry": "A2u (∥ c)", "relative_intensity": 0, "raman_active": false, "kinetic_energy": "F 81%"}, {"frequency_cm-1": 119, "symmetry": "B2g", "relative_intensity": null, "raman_active": true, "kinetic_energy": "Rb 100%"}, {"frequency_cm-1": 119, "symmetry": "A1u", "relative_intensity": null, "raman_active": false, "kinetic_energy": "F 98%"}, {"frequency_cm-1": 128, "symmetry": "A2u (∥ c)", "relative_intensity": 18, "raman_active": false, "kinetic_energy": "F 52%, Rb 45%"}, {"frequency_cm-1": 128, "symmetry": "Eu (⊥ c)", "relative_intensity": 19, "raman_active": false, "kinetic_energy": "F 92%"}, {"frequency_cm-1": 158, "symmetry": "Eu (⊥ c)", "relative_intensity": 0, "raman_active": false, "kinetic_energy": "F 96%"}, {"frequency_cm-1": 187, "symmetry": "Eu (⊥ c)", "relative_intensity": 0, "raman_active": false, "kinetic_energy": "F 98%", "motion": "bends CrF₆ groups"}, {"frequency_cm-1": 200, "symmetry": "B1u", "relative_intensity": null, "raman_active": false, "kinetic_energy": "F 98%", "motion": "bends CrF₆ groups"}, {"frequency_cm-1": 210, "symmetry": "B2u", "relative_intensity": null, "raman_active": false, "kinetic_energy": "F 100%", "motion": "bends CrF₆ groups"}, {"frequency_cm-1": 212, "symmetry": "A1u", "relative_intensity": null, "raman_active": false, "kinetic_energy": "F 100%", "motion": "bends CrF₆ groups"}, {"frequency_cm-1": 213, "symmetry": "A2u (∥ c)", "relative_intensity": 0, "raman_active": false, "kinetic_energy": "F 96%", "motion": "bends CrF₆ groups"}, {"frequency_cm-1": 269, "symmetry": "B1g", "relative_intensity": null, "raman_active": true, "kinetic_energy": "F 100%", "motion": "bends CrF₆ groups"}, {"frequency_cm-1": 277, "symmetry": "Eg", "relative_intensity": null, "raman_active": true, "kinetic_energy": "F 100%", "motion": "bends CrF₆ groups"}, {"frequency_cm-1": 283, "symmetry": "A2g", "relative_intensity": null, "raman_active": false, "kinetic_energy": "F 100%", "motion": "bends CrF₆ groups"}, {"frequency_cm-1": 301, "symmetry": "Eu (⊥ c)", "relative_intensity": 3, "raman_active": false, "kinetic_energy": "F 76%, Cr 24%", "motion": "bends CrF₆ groups"}, {"frequency_cm-1": 316, "symmetry": "B2g", "relative_intensity": null, "raman_active": true, "kinetic_energy": "F 100%", "motion": "bends CrF₆ groups"}, {"frequency_cm-1": 317, "symmetry": "A1g", "relative_intensity": null, "raman_active": true, "kinetic_energy": "F 100%", "motion": "bends CrF₆ groups"}, {"frequency_cm-1": 320, "symmetry": "A2u (∥ c)", "relative_intensity": 4, "raman_active": false, "kinetic_energy": "F 72%, Cr 27%", "motion": "bends CrF₆ groups"}, {"frequency_cm-1": 322, "symmetry": "B1u", "relative_intensity": null, "raman_active": false, "kinetic_energy": "F 73%, Cr 27%", "motion": "bends CrF₆ groups"}, {"frequency_cm-1": 333, "symmetry": "Eu (⊥ c)", "relative_intensity": 0, "raman_active": false, "kinetic_energy": "F 81%, Cr 19%", "motion": "bends CrF₆ groups"}, {"frequency_cm-1": 498, "symmetry": "A1g", "relative_intensity": null, "raman_active": true, "kinetic_energy": "F 100%", "motion": "stretches Cr–F antisymmetrically"}, {"frequency_cm-1": 502, "symmetry": "Eg", "relative_intensity": null, "raman_active": true, "kinetic_energy": "F 100%", "motion": "stretches Cr–F antisymmetrically"}, {"frequency_cm-1": 512, "symmetry": "B2g", "relative_intensity": null, "raman_active": true, "kinetic_energy": "F 100%", "motion": "stretches Cr–F antisymmetrically"}, {"frequency_cm-1": 589, "symmetry": "Eu (⊥ c)", "relative_intensity": 100, "raman_active": false, "kinetic_energy": "F 51%, Cr 49%", "motion": "stretches Cr–F antisymmetrically"}, {"frequency_cm-1": 614, "symmetry": "B2g", "relative_intensity": null, "raman_active": true, "kinetic_energy": "F 100%", "motion": "stretches Cr–F symmetrically"}, {"frequency_cm-1": 615, "symmetry": "A1g", "relative_intensity": null, "raman_active": true, "kinetic_energy": "F 100%", "motion": "stretches Cr–F symmetrically"}, {"frequency_cm-1": 616, "symmetry": "A2u (∥ c)", "relative_intensity": 63, "raman_active": false, "kinetic_energy": "F 57%, Cr 43%", "motion": "stretches Cr–F antisymmetrically"}, {"frequency_cm-1": 616, "symmetry": "B1u", "relative_intensity": null, "raman_active": false, "kinetic_energy": "F 57%, Cr 43%", "motion": "stretches Cr–F antisymmetrically"}, {"frequency_cm-1": 645, "symmetry": "Eu (⊥ c)", "relative_intensity": 8, "raman_active": false, "kinetic_energy": "F 56%, Cr 44%", "motion": "stretches Cr–F antisymmetrically"}]}, "ground_state": {"method": "r²SCAN+U", "program": "dft", "energy_above_hull_meV_per_atom": 2, "magnetic_order": "antiferromagnetic", "kind_of_order_is_decided_in_this_method": false}, "notes_on_the_results": {"notes": ["The Born charges, as means over directions and each element's atoms, are 1.26 for Rb, 3.83 for Cr and −1.09 for F. A line's dipole needn't follow from the mean Born charges, since their principal values run from −1.94 to −0.60 for F.", "The remaining notes are on the crystal's structure and ground state.", "The magnetic order is undecided, since the lowest states are too close to rank with confidence."]}, "run_times": {"this_property": ["r²SCAN+U finite-difference Γ-point phonons with their ground state, 2 runs (22 atoms, spin-polarised): 10 min (72 k-points) and 23 min (216 k-points) on 16 vCPUs (AMD EPYC).", "r²SCAN+U single point with Berry-phase polarisation, 17 runs (22 atoms, 175 k-points, spin-polarised): 21 s to 2.0 min each on 16 vCPUs (AMD EPYC), summing to 16 min.", "HSE06 single point (22 atoms, 24 k-points, spin-polarised): 2.6 min on 16 vCPUs (Intel Xeon).", "HSE06 DFPT permittivity and Born charges with their ground state (22 atoms, 24 k-points, further k-points of its own for the field's response, spin-polarised): 6.2 min on 32 vCPUs (AMD EPYC).", "Together these used 17 vCPU-hours."]}}